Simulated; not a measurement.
{"formula": "TiNb10", "space_group": "C2/m", "property": "electric field gradients and quadrupole couplings", "method": {"name": "r²SCAN", "program": "dft", "known_error": "In our tests on 74 crystals, 83 quadrupole couplings of various elements lay typically 10% from the measured ones, and within 25% four times in five, though small ones can be far off."}, "notes": ["The gradients are for atoms at rest. Vzz is the tensor's principal value of largest size. A coupling is the size of eQVzz/h, for the isotope's tabulated quadrupole moment Q (Stone, IAEA, INDC(NDS)-0833, 2021). A site's number counts its element's sites in the structure's order."], "caution": "Some of these results are doubtful; see the notes after them.", "values": {"sites": {"Ti": {"Vzz_1e21_V_per_m2": 0.16, "asymmetry": 0.52, "isotope": "49Ti", "quadrupole_coupling_size_MHz": 0.984, "highest_NQR_line_MHz": 0.205}, "Nb1": {"Vzz_1e21_V_per_m2": 1.14, "asymmetry": 0.07, "Vzz_axis": "along its bonds to Nb and Ti", "isotope": "93Nb", "quadrupole_coupling_size_MHz": 8.82, "highest_NQR_line_MHz": 1.47}, "Nb2": {"Vzz_1e21_V_per_m2": 2.35, "asymmetry": 0.17, "Vzz_axis": "towards a neighbouring Nb", "isotope": "93Nb", "quadrupole_coupling_size_MHz": 18.2, "highest_NQR_line_MHz": 3.03}, "Nb3": {"Vzz_1e21_V_per_m2": -0.96, "asymmetry": 0.96, "Vzz_axis": "at 87° to its shortest bond (to Nb)", "isotope": "93Nb", "quadrupole_coupling_size_MHz": 7.41, "highest_NQR_line_MHz": 1.14}, "Nb4": {"Vzz_1e21_V_per_m2": -0.34, "asymmetry": 0.79, "Vzz_axis": "at 90° to its shortest bond (to Nb)", "isotope": "93Nb", "quadrupole_coupling_size_MHz": 2.66, "highest_NQR_line_MHz": 0.419}, "Nb5": {"Vzz_1e21_V_per_m2": 1.15, "asymmetry": 0.22, "Vzz_axis": "towards a neighbouring Nb", "isotope": "93Nb", "quadrupole_coupling_size_MHz": 8.91, "highest_NQR_line_MHz": 1.48}}}, "structure": {"cell": {"a": 13.696, "b": 4.682, "c": 7.126, "beta": 120.28}, "sites": [["Ti", "2a", 0, 0, 0], ["Nb", "4i", 0.093, 0, 0.4591], ["Nb", "4i", 0.1812, 0, 0.9088], ["Nb", "4i", 0.2703, 0, 0.3574], ["Nb", "4i", 0.3628, 0, 0.8165], ["Nb", "4i", 0.4565, 0, 0.2695]], "relaxed_in": "r²SCAN", "starting_structure": "a guess, made by putting other elements into another crystal's structure, and relaxing or resizing it with learned potentials"}, "ground_state": {"method": "r²SCAN", "program": "dft", "energy_above_hull_meV_per_atom": 12, "magnetic_order": "none"}, "notes_on_the_results": {"notes": ["At Nb1, a coarser mesh of k-points changes the gradient by 8%.", "At Nb4, a coarser mesh of k-points changes the gradient by 15%.", "At Nb5, a coarser mesh of k-points changes the gradient by 5%.", "By Löwdin's projections, Nb1's d orbitals hold 4.37 electrons, and dxy + dx²−y² − (dxz + dyz)/2 − dz² is −0.04, with z along the axis of Vzz; Nb2's d orbitals hold 4.38 electrons, and dxy + dx²−y² − (dxz + dyz)/2 − dz² is −0.06, with z along the axis of Vzz; Nb5's d orbitals hold 4.37 electrons, and dxy + dx²−y² − (dxz + dyz)/2 − dz² is −0.01, with z along the axis of Vzz. These counts move charge from anions to cations, so they compare only between sites with like neighbours, and to about 0.03 electron. A positive imbalance makes Vzz more positive, but uneven p orbitals, which aren't counted, often outweigh it.", "At Ti, a coarser mesh of k-points may change the gradient by up to a quarter, or by 0.04 × 10²¹ V/m² where it is small.", "Where the asymmetry is near 1, Vzz's sign and axis say little."]}, "run_times": {"this_property": ["r²SCAN single point with electric field gradients, 2 runs (11 atoms): 12 s (525 k-points) and 20 s (960 k-points) on 16 vCPUs (AMD EPYC).", "r²SCAN single point (11 atoms, 525 k-points): 19 s on 16 vCPUs (AMD EPYC).", "Together these used 14 vCPU-minutes."]}}